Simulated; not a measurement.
{"formula": "SrIrIn4", "space_group": "Pmma", "property": "vacancy", "of": {"defect": "Sr vacancy", "charge": 0}, "method": {"name": "r²SCAN supercell, relaxed in a fixed cell", "program": "dft", "known_error": "In 25 pure metals the vacancy's energy was 0.3 eV from the measured one on average and up to 1.1 eV off; no alloy or metallic compound was checked, and of magnetic compounds only two oxides, whose O vacancies were 0.3 and 0.9 eV too high."}, "notes": ["It is in a supercell of 48 atoms that repeats every 11.6 Å.", "In the compound the chemical potential of Sr is at most its element's, and wherever it is lower, the vacancy costs less by as much.", "The values leave out spin–orbit coupling."], "caution": "Some of these results are doubtful; see the notes after them.", "values": {"formation_energy_with_its_atom_put_in_its_element_eV": 2.75, "the_same_with_no_atom_moved_eV": 2.96, "element_as": "fcc Sr (space group Fm-3m, ferromagnetic in r²SCAN, unlike the real metal; the moments lower that metal by about 8 meV per Sr atom)", "change_of_net_moment_muB": 0.0}, "structure": {"cell": {"a": 8.693, "b": 4.346, "c": 7.695}, "sites": [["Sr", "2e", 0.25, 0, 0.3948], ["Ir", "2e", 0.25, 0, 0.8107], ["In", "2a", 0, 0, 0], ["In", "2f", 0.25, 0.5, 0.0589], ["In", "4j", 0.067, 0.5, 0.6918]], "relaxed_in": "r²SCAN", "starting_structure": "a calculated one from the Materials Project"}, "ground_state": {"method": "r²SCAN", "program": "dft", "energy_above_hull_meV_per_atom": 0, "magnetic_order": "none"}, "notes_on_the_results": {"notes": ["The energy with no atom moved is rough, since it adds the gain by relaxing as found on the relaxation's coarser k-points.", "Relaxing moves the nearest atoms: 1 Ir by 0.05 Å outwards; 12 In by 0.09 Å inwards on average.", "The final run's finer k-points lowered the vacancy's energy by 0.12 eV, which is included. A learned potential (PET-OMat) gave DFT its first guess, and found no other low minimum by pushing the atoms around this vacancy."]}, "run_times": {"this_property": ["The learned potential PET-OMat, relaxations of a supercell with a vacancy (47 atoms, 1 defect position): 23 s on 16 vCPUs (Intel Xeon).", "r²SCAN relaxation in a fixed cell, 2 runs (16 k-points, 4 steps): 31 s (47 atoms) and 37 s (48 atoms) on 16 vCPUs (AMD EPYC).", "r²SCAN single point, 5 runs: from 14 s (12 atoms, 500 k-points) to 1.8 min (47 atoms, 5×5×5 k-mesh) on 16 vCPUs (AMD EPYC), summing to 4.0 min.", "r²SCAN single point (12 atoms, 64 k-points): 16 s on 4 vCPUs (AMD EPYC).", "Together these used 90 vCPU-minutes.", "Its runs, timed or not, include those on the perfect crystal, but not any shared ones behind its element's energy."]}}